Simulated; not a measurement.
{"formula": "C2H9BKN", "space_group": "P2_1/c", "property": "point defect", "of": {"defect": "N vacancy"}, "method": {"name": "HSE06 supercell at one k-point, with the atoms held where r²SCAN+rVV10 left them after a search in PBEsol, and corrected for its size", "program": "VASP 6.6.1, with our DFT code for the band gap and the permittivities, and pydefect 0.10.1 for the correction", "known_error": "Seven anion vacancies' levels were 0.5 eV from measured ones on average."}, "notes": ["Charges from +3 to −1 were calculated, in a supercell of 112 atoms whose images lie 10.7 Å apart. There, at one mean-value k-point, away from Γ, VASP relaxed 14 defect structures with PBEsol, and then, with r²SCAN+rVV10, the best at each charge that the defect held. A relaxation stops, often at its first step in the second functional, once it is predicted to gain under 4 meV more in the first or 8 meV in the second, and that gain is counted. One that runs out of steps may have up to 50 meV left. The size correction (after Kumagai and Oba) uses a static permittivity of 3.4 to 3.7 by axis.", "Only the nearest neighbours are listed, so longer bonds may be left out.", "The remaining notes are on the crystal's structure and ground state.", "The gap in r²SCAN+rVV10 is typically 20 to 30% too narrow, by our tests."], "caution": "Some of these results are doubtful; see the notes after them.", "structure": {"cell": {"a": 10.645, "b": 5.347, "c": 9.373, "beta": 95.32}, "sites": [["K", "4e", 0.1387, 0.0264, 0.1841], ["B", "4e", 0.1524, 0.4984, 0.3454], ["C", "4e", 0.3493, 0.1884, 0.9624], ["C", "4e", 0.3632, 0.5868, 0.2664], ["N", "4e", 0.2856, 0.0976, 0.8294], ["H", "4e", 0.092, 0.1617, 0.905], ["H", "4e", 0.0971, 0.5396, 0.2257], ["H", "4e", 0.1509, 0.6958, 0.4172], ["H", "4e", 0.2925, 0.1671, 0.5081], ["H", "4e", 0.3201, 0.6427, 0.1606], ["H", "4e", 0.3679, 0.039, 0.0438], ["H", "4e", 0.377, 0.7578, 0.3333], ["H", "4e", 0.4413, 0.2296, 0.4459], ["H", "4e", 0.4572, 0.5125, 0.2519]], "relaxed_in": "r²SCAN+rVV10", "starting_structure": "a measured one from the Crystallography Open Database"}, "values": {"host_band_gap_eV": 5.02, "stable_charges": [1, 0, -1], "transition_levels": [{"charges": "+1/0", "above_valence_band_eV": 1.6, "below_conduction_band_eV": 3.42}, {"charges": "0/-1", "above_valence_band_eV": 3.33, "below_conduction_band_eV": 1.69}]}, "ground_state": {"method": "r²SCAN+rVV10", "program": "our DFT code", "energy_above_hull_meV_per_atom": 138, "magnetic_order": "none"}, "notes_on_the_results": {"notes": ["VASP then ran HSE06 on three of the defect's structures and on the perfect cell, with the atoms held. Those are the states that were stable in r²SCAN or might become so, and the hybrid hasn't tested any other charge. The valence-band top is the perfect cell's highest level, moved by r²SCAN's step from its k-point to the true top, and the gap of 5.0 eV is HSE06's by our DFT code.", "As the Fermi level rises through the gap, the defect's charge goes from +1 to 0, then −1. (+1/0) lies 1.60 eV above the valence-band top and 3.42 eV below the conduction-band bottom. (0/−1) lies 3.33 eV above the valence-band top and 1.69 eV below the conduction-band bottom.", "Counting from the valence-band top, the study from r²SCAN+rVV10's energies, in the same gap, has (+1/0) at 1.43 eV; (0/−1) at 3.29 eV.", "At a charge of +1, one H atom nearby moves 1.5 Å towards the site, and then has 1 C at 1.16 Å, while one other H atom moves 1.0 Å, and two C have formed a bond of 1.51 Å. At a charge of 0, with one unpaired electron and 69% of the atoms' spin on one B, one H atom nearby moves 1.4 Å towards the site, and then has 1 C at 1.10 Å, while 3 other H atoms move 0.8 to 1.2 Å, and two C have formed a bond of 1.52 Å. At a charge of −1, one H atom nearby moves 1.6 Å towards the site, and then has 1 C at 1.10 Å, while 3 other H atoms move 0.8 to 1.1 Å.", "HSE06 often makes so wide a gap too narrow, by a few tenths of an eV or, in the widest, by over 2 eV, so levels may lie further from one edge or both than is given, and one just inside the true gap may be missed.", "The remaining notes are on the crystal's structure and ground state.", "Its volume ends 7% smaller than in the measured structure from which it began. The calculation leaves out thermal and zero-point expansion."]}, "run_times": {"this_property": ["Our DFT code, r²SCAN single point, 2 runs (56 atoms): 7 s (24 k-points) and 13 s (80 k-points) on 16 vCPUs (AMD EPYC).", "Our DFT code, r²SCAN single point with band energies, 2 runs (56 atoms, 24 k-points): 8 s (bands at 10 k-points) and 13 s (bands at 55 k-points) on 16 vCPUs (AMD EPYC).", "Our DFT code, HSE06 single point (56 atoms, 12 k-points): 68 s on 16 vCPUs (AMD EPYC).", "Our DFT code, r²SCAN single point with band energies (56 atoms, 48 k-points, bands at 4 k-points): 26 s on 16 vCPUs (Intel Xeon).", "Our DFT code, r²SCAN DFPT Γ-point phonons, permittivity and Born charges with their ground state (56 atoms, 24 k-points, further k-points of its own for the field's response): 1.8 min on 16 vCPUs (Intel Xeon).", "pydefect, finite-size charge corrections, 15 runs: 2 to 3 s each on 4 vCPUs (AMD EPYC), summing to 34 s.", "Its runs, timed or not, include those on the perfect crystal, and the semilocal search for the defect's structures."]}}